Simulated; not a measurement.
{"formula": "MgSc2Se4", "space_group": "Fd-3m", "property": "refractive index and optical absorption", "method": {"name": "r²SCAN by independent particles, moved to HSE06's gap, without excitons, local fields, phonons or spin–orbit coupling", "program": "dft", "known_error": "In our tests on 54 crystals with direct gaps over 1.2 eV, it missed the refractive index measured below the gap by 3% on average, while Abbe numbers were about a quarter too high, and absorption near the edge was often only half the measured."}, "notes": ["The onsets share the error of HSE06's gap. In our tests on 150 semiconductors to which it gave 1 to 4 eV, HSE06 missed the measured gap by 0.3 eV on average, and was up to about 1 eV too narrow in ionic ones.", "The remaining notes are on the crystal's structure and ground state.", "The gap in r²SCAN is typically 20 to 30% too narrow, by our tests."], "caution": "Some of these results are doubtful; see the notes after them.", "structure": {"origin_choice": 2, "cell": {"a": 11.176}, "sites": [["Mg", "8a", 0.125, 0.125, 0.125], ["Sc", "16d", 0.5, 0.5, 0.5], ["Se", "32e", 0.2575, 0.2575, 0.2575]], "relaxed_in": "r²SCAN", "starting_structure": "a calculated one from the Materials Project"}, "values": {"refractive_index_at_long_wavelengths": 2.54, "electronic_permittivity": 6.46, "refractive_index_at_589_nm": 2.81, "abbe_number": null, "onset_of_direct_absorption_at_1_per_μm_eV": 2.44, "onset_above_band_gap_eV": 0.41, "onset_of_direct_absorption_at_10_per_μm_eV": 3.06, "direct_absorption_at_589_nm_per_μm": 0.047, "efficiency_of_an_ideal_solar_cell_0.5_μm_thick_by_direct_absorption_percent": 12.1}, "measured": ["The measured optical gap is 2.3 eV, a weak edge, below a stronger one near 2.8 eV, at 295 K, from a Tauc plot of absorption, on a powder, taken here to be of the form with space group Fd-3m (Glaser et al., Advanced Energy Materials, 2023).", "A measured optical gap includes the effect of vibrations, which usually narrow it, by as much as 1 eV in the widest gaps. The exciton's binding lowers it too, and only some calculations include that. It can lie above a calculated one where the gap is indirect or forbidden, or where it is read from a Tauc plot, which depends on the kind of transition that is assumed."], "ground_state": {"method": "r²SCAN", "program": "dft", "energy_above_hull_meV_per_atom": 0, "magnetic_order": "none"}, "notes_on_the_results": {"notes": ["Every transition is moved up by 0.50 eV, which makes the least direct gap 2.03 eV, as in HSE06. That is also its band gap.", "The transition across r²SCAN's least direct gap, at Γ, is weak: its Kane energy 2|p|²/m is 0.07 eV, as a mean over polarisations. That is summed over the 3 transitions within about 0.03 eV of the lowest. The first transition at that point whose mean Kane energy is 1 eV or more lies 1.02 eV higher.", "Direct absorption that is under 1 per μm, but can still matter in a thick piece, begins at the least direct gap of 2.03 eV.", "Up to 9 eV, the mean ε₂, smoothed, has peaks of 9.5 at 3.4 eV, 11 at 5.2 eV and 8.3 at 6.5 eV.", "Light of 589 nm lies above the direct gap, so the index there is the real part of a complex one, which we haven't tested and which can change fast with the wavelength. The index rises by 0.2786 from 656 to 486 nm, for an Abbe number of 6.5, which doesn't count, since the crystal absorbs at or near those wavelengths.", "Sunlight (AM1.5G) offers 13.9 mA/cm² above the band gap of 2.03 eV, of which a film 500 nm thick on a mirror, with no reflection at its front, absorbs 7.6. With only the radiative loss of a perfect absorber with that gap, a film's efficiency would be 12.1%.", "Spin–orbit coupling, which is left out, narrows the least direct gap by 0.15 eV, and may move the onsets by as much.", "The remaining notes are on the crystal's structure and ground state.", "Learned potentials relaxed some other structures of this formula and put them higher, and DFT didn't calculate them, so one may still be lower."]}, "run_times": {"this_property": ["HSE06 single point (14 atoms, 3×3×3 k-mesh): 14 s on 16 vCPUs (AMD EPYC).", "r²SCAN single point with independent-particle optics, 2 runs (14 atoms, 4×4×4 k-mesh): 16 s (1 k-point for the optics, 45 empty bands) and 2.0 min (84 empty bands) on 4 vCPUs.", "Together these used 13 vCPU-minutes."]}}